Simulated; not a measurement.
{"formula": "LaIr4In6", "space_group": "I-42m", "property": "Mössbauer parameters", "of": {"nucleus": "193Ir"}, "method": {"name": "r²SCAN", "program": "dft", "known_error": "These runs use's own PAW data, which differ from the ground state's."}, "notes": ["Spin–orbit coupling is left out, which can move the gradients at and beside Ir and In. In our tests it moved some heavy elements' by next to nothing, and Bi's in Bi₂Se₃ by over half."], "structure": {"cell": {"a": 6.955, "c": 9.971}, "sites": [["La", "2a", 0, 0, 0], ["Ir", "8i", 0.1758, 0.1758, 0.4259], ["In", "4c", 0, 0.5, 0], ["In", "8i", 0.178, 0.178, 0.7057]], "relaxed_in": "r²SCAN", "starting_structure": "a calculated one from the Alexandria database"}, "values": {"sites": {"Ir": {"isomer_shift_mm_per_s": -0.4, "quadrupole_splitting_mm_per_s": 3.12, "Vzz_1e21_V_per_m2": 20.1, "asymmetry": 0.18, "Vzz_axis": "at 87° to its shortest bond (to In)"}}}, "ground_state": {"method": "r²SCAN", "program": "dft", "energy_above_hull_meV_per_atom": 34, "magnetic_order": "none"}, "notes_on_the_results": {"notes": ["The parameters are for atoms at rest. Velocities are for the γ ray of 73 keV. The splitting has the sign of eQVzz, for the ground level's tabulated quadrupole moment Q of +751 mb (Stone, IAEA, INDC(NDS)-0833, 2021).", "By Löwdin's projections in the DFT code, Ir's d orbitals hold 8.21 electrons, and dxy + dx²−y² − (dxz + dyz)/2 − dz² is −0.05, with z along the axis of Vzz. These counts move charge from anions to cations, so they compare only between sites with like neighbours, and to about 0.03 electron. A positive imbalance makes Vzz more positive, but uneven p orbitals, which aren't counted, often outweigh it.", "The isomer shift is against Ir metal, from the density at the nucleus by a straight line that is fitted to the measured shifts of 7 sites. So few sites make the known error itself unsure, and five of them are complex ions, which we calculated in salts of our own choice."]}, "run_times": {"this_property": ["r²SCAN single point with electric field gradients (11 atoms, 9×9×9 k-mesh): 82 s on 4 vCPUs (Intel Xeon).", "r²SCAN single point with electric field gradients on a coarser k-mesh as a check (11 atoms, 7×7×7 k-mesh): 2.1 min on 4 vCPUs (Intel Xeon).", "r²SCAN single point (11 atoms, 7×7×7 k-mesh): 40 s on 4 vCPUs (AMD EPYC).", "Together these used 16 vCPU-minutes."]}}